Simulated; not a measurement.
{"formula": "Tl2Hg3Se4", "space_group": "C2/c", "property": "relaxed structure and ground state", "method": {"name": "BLYP", "program": "dft", "in_general": "The crystal is relaxed with density functional theory in a plane-wave PAW code, using BLYP, a GGA functional, with spin. DFT starts from a learned potential's guess (PET-MAD or PET-OMat) where that lies near the starting structure, and from the starting structure too where the guess goes far. A few collinear magnetic orders are tried wherever a moment survives, and the relaxation keeps the starting symmetry unless such an order lowers it. All this is at 0 K, for perfectly ordered crystals, without zero-point energy, spin–orbit coupling, a Hubbard U or long-range dispersion forces.", "caveats": ["Spin–orbit coupling, which is left out, may narrow this gap. In our tests on 202 insulators with thallium, pooled over methods from PBE and r²SCAN to hybrids and G₀W₀, it took 0.15 eV off the gap in the median, and up to 1.0."]}, "values": {"volume_Å3_per_atom": 44.78, "density_g_per_cm3": 5.46, "formation_energy_eV_per_atom": -0.214, "band_gap_eV": 1.56, "least_direct_gap_eV": 1.65, "magnetic_order": "none"}, "structure": {"cell": {"a": 13.799, "b": 7.056, "c": 17.99, "beta": 113.02}, "sites": [["Tl", "8f", 0.211, -0.0403, 0.1023], ["Hg", "4e", 0, -0.0175, 0.25], ["Hg", "8f", 0.0406, 0.5277, 0.6658], ["Se", "8f", 0.0836, 0.2005, 0.3912], ["Se", "8f", 0.1585, 0.2566, 0.7374]], "relaxed_in": "BLYP", "starting_structure": "a measured one from the Crystallography Open Database", "before_relaxation": {"space_group": "C2/c", "cell": {"a": 11.977, "b": 6.926, "c": 13.203, "beta": 116.36}, "sites": [["Tl", "8f", 0.1648, 0.0865, 0.0456], ["Hg", "4e", 0, 0.1338, 0.25], ["Hg", "8f", 0.0625, 0.3835, 0.6529], ["Se", "8f", 0.0972, 0.3621, 0.4309], ["Se", "8f", 0.1828, 0.1018, 0.7631]]}}, "measured": ["The calculation began from the structure of COD 4000818 (Johnsen et al., Chemistry of Materials, 2011, doi:10.1021/cm2019857)."], "notes_on_the_results": {"notes": ["Relaxed Tl₂Hg₃Se₄: space group C2/c, 18 atoms in the primitive cell, 44.78 Å³ per atom, 5.46 g/cm³", "Neighbours: Tl has 4 Se at 3.18 to 3.68 Å [TlSe₄, with angles of 81 to 160°]. Hg1 has 4 Se (2 at 2.80 and 2 at 2.84 Å) [HgSe₄ tetrahedron, angles 107 to 113°]. Hg2 has 2 Se at 2.51 and 2.52 Å (173° apart). Se1 has 2 Hg at 2.51 and 2.80 Å (94° apart) and 2 Tl at 3.34 and 3.68 Å. Se2 has 2 Hg at 2.52 and 2.84 Å (97° apart) and 2 Tl at 3.18 and 3.39 Å. The shortest Hg–Hg distance is 3.62 Å.", "The strongest bonds, judged by their lengths, form layers, and the shortest contact between those is Tl–Se at 3.68 Å.", "DFT ends in this structure from a learned potential's guess, which lay near the starting structure.", "Formation energy: −0.214 eV per atom, from hcp Tl (space group P6_3/mmc), solid Hg (space group R-3m) and trigonal Se (space group P3_121).", "Magnetism: no moments survive from a start with parallel spins.", "Band gap (BLYP): 1.56 eV, indirect, from a point near k = (0.67, 0.44, −0.33) to a point near k = (0, 0.09, 0). The least direct gap is 1.65 eV, at the zone-boundary point k = (0.5, 0.5, 0). Spin–orbit coupling, which is left out, may narrow this gap. In our tests on 202 insulators with thallium, pooled over methods from PBE and r²SCAN to hybrids and G₀W₀, it took 0.15 eV off the gap in the median, and up to 1.0. Here k is in the reciprocal axes of the conventional cell."]}, "run_times": {"this_calculation": ["BLYP single point (18 atoms, 25 k-points, spin-polarised): 22 s on 4 vCPUs (AMD EPYC).", "BLYP relaxation, 3 runs (18 atoms): from 6 s (15 k-points, 2 steps) to 33 s (25 k-points, 15 steps) on 16 vCPUs (AMD EPYC), summing to 58 s.", "BLYP single point with band energies, 3 runs (18 atoms, 15 k-points): from 8 s (bands at 30 k-points) to 23 s (bands at 47 k-points) on 16 vCPUs (AMD EPYC), summing to 41 s.", "Together these used 28 vCPU-minutes."]}}